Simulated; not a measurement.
{"formula": "C14H20O5", "space_group": "P2_1", "property": "refractive index and optical absorption", "method": {"name": "r²SCAN+rVV10 by independent particles, moved to HSE06's gap, without excitons, local fields, phonons or spin–orbit coupling", "program": "dft", "known_error": "In our tests on three crystals of molecules or rare-gas atoms the refractive index was 6 to 9% too high, partly because their relaxed cells are denser than the measured ones."}, "notes": ["Local fields, which are strong in a molecule or a molecular ion, would lower the index most along its bonds, and can halve the birefringence, though they hardly changed a carbonate's.", "The onsets rest on HSE06's gap, which is too narrow in such crystals, and leave out excitons, which lower a real edge and so take back much of that error, or reverse it. In our two tests, that gap lay 0.3 and 0.4 eV above the measured edge of absorption.", "Coordinates of k are in the reciprocal axes of the conventional cell.", "The remaining notes are on the crystal's structure and ground state.", "In a crystal of molecules, the gap in r²SCAN+rVV10 was typically 35 to 45% narrower than by G₀W₀ in our tests."], "values": {"refractive_index_at_long_wavelengths": 1.67, "electronic_permittivity": 2.78, "refractive_index_at_589_nm": 1.69, "refractive_index_at_589_nm_by_polarisation": {"perpendicular to the ab plane": 1.63, "along b": 1.7, "along a": 1.74}, "birefringence_at_long_wavelengths": 0.101, "birefringence_at_589_nm": 0.114, "abbe_number": 40, "onset_of_direct_absorption_at_1_per_μm_eV": 5.44, "onset_above_band_gap_eV": 0.01, "onset_of_direct_absorption_at_10_per_μm_eV": 5.66, "direct_absorption_at_589_nm_per_μm": 0, "efficiency_of_an_ideal_solar_cell_0.5_μm_thick_by_direct_absorption_percent": 0.0}, "structure": {"cell": {"a": 8.629, "b": 6.146, "c": 11.831, "beta": 100.09}, "sites": [["C", "2a", 0.0165, 0, 0.0866], ["C", "2a", 0.0403, 0.8208, 0.8118], ["C", "2a", 0.0919, 0.6296, 0.8699], ["C", "2a", 0.1177, 0.3798, 0.2024], ["C", "2a", 0.1232, 0.7107, 0.4637], ["C", "2a", 0.1427, 0.9049, 0.3899], ["C", "2a", 0.1737, 0.0606, 0.0993], ["C", "2a", 0.2253, 0.2504, 0.1582], ["C", "2a", 0.2597, 0.5497, 0.8826], ["C", "2a", 0.2819, 0.4149, 0.7782], ["C", "2a", 0.2785, 0.4482, 0.5765], ["C", "2a", 0.4288, 0.3192, 0.5845], ["C", "2a", 0.4367, 0.2876, 0.7947], ["C", "2a", 0.4451, 0.1606, 0.6848], ["H", "2a", 0.0226, 0.3509, 0.9585], ["H", "2a", 0.0297, 0.9823, 0.3585], ["H", "2a", 0.0375, 0.5937, 0.4188], ["H", "2a", 0.0839, 0.7612, 0.5428], ["H", "2a", 0.1234, 0.9221, 0.7769], ["H", "2a", 0.157, 0.5284, 0.248], ["H", "2a", 0.1934, 0.8587, 0.3152], ["H", "2a", 0.1743, 0.3419, 0.5598], ["H", "2a", 0.1841, 0.2979, 0.7608], ["H", "2a", 0.2193, 1.0244, 0.4397], ["H", "2a", 0.2543, 0.9605, 0.0611], ["H", "2a", 0.2814, 0.4397, 0.9565], ["H", "2a", 0.3481, 0.2981, 0.1678], ["H", "2a", 0.3501, 0.8612, 0.6798], ["H", "2a", 0.3945, 0.0112, 0.8729], ["H", "2a", 0.4393, 0.6989, 0.975], ["H", "2a", 0.431, 0.232, 0.5046], ["H", "2a", 0.4424, 0.5745, 0.3069], ["H", "2a", 0.4723, 0.9328, 0.4028], ["H", "2a", 0.4657, 0.9035, 0.189], ["O", "2a", 0.2763, 0.5595, 0.6834], ["O", "2a", 0.2734, 0.6052, 0.4924], ["O", "2a", 0.3168, 0.0109, 0.6655], ["O", "2a", 0.3726, 0.7219, 0.8997], ["O", "2a", 0.4511, 0.1484, 0.8918]], "relaxed_in": "r²SCAN+rVV10", "starting_structure": "a measured one from the Crystallography Open Database"}, "ground_state": {"method": "r²SCAN+rVV10", "program": "dft", "energy_above_hull_meV_per_atom": 173, "magnetic_order": "none"}, "notes_on_the_results": {"notes": ["Every transition is moved up by 0.94 eV, which makes the least direct gap 5.44 eV, as in HSE06. That is also its band gap, to within 0.02 eV.", "The transition across r²SCAN+rVV10's least direct gap, at the zone-boundary point k = (0.5, 0, −0.5), is weak: its Kane energy 2|p|²/m is 0.32 eV, as a mean over polarisations. The first transition at that point whose mean Kane energy is 1 eV or more lies 0.73 eV higher.", "Some polarisation reaches 1 per μm at 5.44 eV, and at 5.65 eV all of them do, a spread of 0.22 eV. The first polarisation lies along b and the last perpendicular to the ab plane, 90° apart.", "Up to 12 eV, the mean ε₂, smoothed by 0.1 eV, has a peak of 5.4 at 6.2 eV.", "The remaining notes are on the crystal's structure and ground state.", "Its volume ends 8% smaller than in the measured structure from which it began. The calculation leaves out thermal and zero-point expansion."]}, "run_times": {"this_property": ["HSE06 single point with band energies (78 atoms, 12 k-points, bands at 6 k-points): 32 s on 16 vCPUs (AMD EPYC).", "r²SCAN+rVV10 single point with independent-particle optics (78 atoms, 36 k-points, 18-point k-mesh for the optics, 272 bands, k·p interpolation between the k-points): 36 s on 16 vCPUs (AMD EPYC).", "r²SCAN+rVV10 single point with independent-particle optics (78 atoms, 36 k-points, 1 k-point for the optics, 110 empty bands): 55 s on 16 vCPUs (Intel Xeon).", "Together these used 33 vCPU-minutes."]}}